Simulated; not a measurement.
{"formula": "MgMnSe2", "space_group": "P4/mmm", "property": "relaxed structure and formation energy", "method": {"name": "r²SCAN", "program": "dft", "known_error": "On compounds other than oxides and halides in our tests, it missed measured formation enthalpies by 0.06 eV per atom and volumes by 1.6% on average. Its competing phases and elements may have used any of our builds. Put on one zero, their energies agreed within 0.13 meV per atom in nine of ten, but about one magnetic run in fifty ended in another state."}, "notes": ["A learned potential took the relaxation's first steps, and DFT finished it. No distortion of lower symmetry was looked for, except any that an order of spins or orbitals brings, so the crystal may be unstable against one.", "The hull is built from a list of measured and predicted phases of these elements, in the same method. Most of those were relaxed by a learned potential and then loosely by DFT, which in a few left the potential's cell as it was.", "In our tests the cohesive energies of 22 transition metals missed by 0.4 eV per atom on average, and a compound carries its elements' errors in proportion.", "A label such as Se1 counts that element's sites, in the structure's order.", "The formation energy is relative to hcp Mg, antiferromagnetic δ-Mn (lower in r²SCAN than its usual form) and trigonal Se.", "Its gap is called direct or indirect in the zone of the magnetic cell, which is twice as large as the crystal's primitive cell and folds its bands.", "r²SCAN can choose the wrong magnetic order, or give one to a crystal that really has none."], "caution": "Some of these results are doubtful; see the notes after them.", "structure": {"cell": {"a": 3.852, "c": 5.447}, "sites": [["Mg", "1a", 0, 0, 0], ["Mn", "1d", 0.5, 0.5, 0.5], ["Se", "1b", 0, 0, 0.5], ["Se", "1c", 0.5, 0.5, 0]], "relaxed_in": "r²SCAN", "before_relaxation": {"source": "a calculated one from the Alexandria database", "space_group": "P4/mmm", "cell": {"a": 3.86, "c": 5.504}, "sites": [["Mg", "1a", 0, 0, 0], ["Mn", "1d", 0.5, 0.5, 0.5], ["Se", "1b", 0, 0, 0.5], ["Se", "1c", 0.5, 0.5, 0]]}}, "values": {"formation_energy_eV_per_atom": -1.181, "energy_above_hull_meV_per_atom": 26, "cohesive_energy_eV_per_atom": 3.68, "band_gap_eV": 1.94, "gap_is_direct": false, "least_direct_gap_eV": 2.18, "density_g_per_cm3": 4.87, "volume_Å3_per_atom": 20.21, "magnetic_order": "antiferromagnetic", "kind_of_order_is_decided_in_this_method": true, "net_moment_μB_per_formula_unit": 0.0, "dimensions_of_bonding": 3, "is_polar": false, "nearest_neighbours_Å": {"Mg–Se": 2.72, "Mn–Se": 2.72}, "neighbours": {"Mg": "6 Se at 2.72 Å [MgSe₆ octahedron]", "Mn": "6 Se at 2.72 Å [MnSe₆ octahedron]", "Se1": "2 Mg at 2.72 Å and 4 Mn at 2.72 Å", "Se2": "2 Mn at 2.72 Å and 4 Mg at 2.72 Å"}, "shortest_distances_of_other_pairs_Å": {"Mg–Mn": 3.85, "Mg–Mg": 3.85, "Mn–Mn": 3.85}, "lowest_mixture_of_other_formulas": [{"formula": "MgSe", "space_group": "P6_3mc", "share_of_atoms": 0.5, "formation_energy_eV_per_atom": -1.473, "structure_is_from": "the Materials Project"}, {"formula": "MnSe", "space_group": "F-43m", "share_of_atoms": 0.5, "formation_energy_eV_per_atom": -0.94, "structure_is_from": "the Materials Project"}], "energy_above_that_mixture_meV_per_atom": 26}, "notes_on_the_results": {"notes": ["Through its 6 Se, Mg shares edges with 4 Mg and 8 Mn, and corners with 6 Mg (Mg–Se–Mg 180°). Through its 6 Se, Mn shares edges with 8 Mg and 4 Mn, and corners with 6 Mn (Mn–Se–Mn 180°).", "Another structure of this formula, one built by analogy with a form of MgZnSe₂, in space group Pna2_1, lies 20 meV per atom below the crystal. That structure has a formation energy of −1.200 eV per atom and 26.0 Å³ per atom, and is listed with 16 atoms in its primitive cell. On its own mesh of k-points, that structure's gap is 2.9 eV in r²SCAN (a full calculation may find another magnetic order, and a gap that differs by about 1 eV).", "The MgSe in the mixture lies 11 meV per atom below a measured form, which is in space group Fm-3m (COD 9008673).", "The MnSe in the mixture lies 40 meV per atom below its usual form, which is in space group Fm-3m (COD 1541251).", "Without a U, the gap in r²SCAN of a compound with moments on an open d shell can be several times too narrow."]}, "run_times": {"relaxation_and_ground_state": ["The learned potential PET-OMat, first guess at the structure, which DFT may not use (4 atoms): 7 s on 4 vCPUs (Intel Xeon).", "r²SCAN single point, 13 runs (spin-polarised): from 3 s (4 atoms, 192 k-points, light settings) to 18 s (8 atoms, 240 k-points) on 4 vCPUs, summing to 1.7 min.", "r²SCAN relaxation, 2 runs (spin-polarised, 5 steps): 13 s (8 atoms, 54 k-points) and 14 s (4 atoms, 216 k-points) on 4 vCPUs (Intel Xeon).", "r²SCAN single point with band energies, 2 runs (8 atoms, 240 k-points, spin-polarised): 11 s (bands at 41 k-points) and 13 s (bands at 82 k-points) on 16 vCPUs (Intel Xeon).", "r²SCAN single point with band energies, 2 runs (8 atoms, 240 k-points, spin-polarised): 12 s (bands at 6 k-points) and 14 s (bands at 10 k-points) on 4 vCPUs (Intel Xeon).", "Together these used 17 vCPU-minutes."]}}